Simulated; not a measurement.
{"formula": "Li4Mn3FeO8", "space_group": "R-3m", "property": "magnetic ground state among collinear orders", "method": {"name": "r²SCAN+U (U = 1.7 eV on Mn and 2.5 eV on Fe)", "program": "dft", "known_error": "On oxides and halides with a U in our tests, it told rightly whether a magnet has a net moment or is an antiferromagnet in 158 of 184, missed measured ordered moments by 0.3 μB on average, and gave an order to 10 of 11 that really have none. Its competing phases and elements may have used any of our builds. Put on one zero, their energies agreed within 0.13 meV per atom in nine of ten, but about one magnetic run in fifty ended in another state."}, "notes": ["The moments are spins alone, and a site's is that within a sphere whose radius is about 0.4 of its atom's shortest bond.", "A label such as O1 counts that element's sites, in the structure's order.", "In our tests on oxides, the gap in r²SCAN with a U missed measured ones by 0.5 eV on average, and was about as often too wide as too narrow."], "caution": "Some of these results are doubtful; see the notes after them.", "values": {"magnetic_order": "ferrimagnetic", "kind_of_order_is_decided_in_this_method": true, "net_moment_μB_per_formula_unit": 7.0, "magnetisation_T": 0.56, "site_moments_μB": {"Mn": 3.38, "Fe": -3.93, "O1": 0.21, "O2": -0.13}, "list_of_orders": [{"order": "the ground state's order (spins opposed in none of the Mn–Mn pairs at 2.95 Å, all of the Fe–Mn pairs at 2.95 Å and none of the Mn–Mn pairs at 5.12 Å)", "energy_meV_per_magnetic_atom": -70}, {"order": "spins opposed in none of the Mn–Mn pairs at 2.95 Å, all of the Fe–Mn pairs at 2.95 Å and half of the Mn–Mn pairs at 5.12 Å", "energy_meV_per_magnetic_atom": -66}, {"order": "spins opposed in 2/3 of the Mn–Mn pairs at 2.95 Å, 2/3 of the Fe–Mn pairs at 2.95 Å and 2/3 of the Mn–Mn pairs at 5.12 Å", "energy_meV_per_magnetic_atom": -27}, {"order": "parallel spins", "energy_meV_per_magnetic_atom": 0}]}, "structure": {"cell": {"a": 5.903, "c": 14.471}, "sites": [["Li", "3a", 0, 0, 0], ["Li", "9e", 0.5, 0, 0], ["Mn", "9d", 0.5, 0, 0.5], ["Fe", "3b", 0, 0, 0.5], ["O", "6c", 0, 0, 0.2561], ["O", "18h", 0.1609, 0.8391, 0.0953]], "relaxed_in": "r²SCAN+U (U = 1.7 eV on Mn and 2.5 eV on Fe)", "starting_structure": "a calculated one from the Materials Project"}, "ground_state": {"method": "r²SCAN+U", "program": "dft", "energy_above_hull_meV_per_atom": 69}, "notes_on_the_results": {"notes": ["By their coarse meshes of k-points, the list's energies can be several meV off.", "Spins are opposed in all of the Fe–Mn pairs at 2.95 Å and in none of the Mn–Mn pairs at 2.95 Å.", "This is the lowest state found from nine collinear starts. The list's distances and energies, per Mn or Fe atom, are from rougher runs with fewer k-points, on the structure relaxed from parallel spins. With the two compared states relaxed and with the full k-points, this state lies 71 meV per Mn or Fe atom below parallel spins. The list leaves out further states, from −22 up.", "The electrons with a U may settle in several states, and this is the lowest that a search found in this cell."]}}